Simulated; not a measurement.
{"film": "amorphous MgSiO₃", "guest": "La", "charge": "+3", "method": "Plane-wave PAW DFT in our DFT code, at Γ, in fixed periodic cells with one added atom of the guest. Many starts were proposed by a learned potential, and r²SCAN found every structure here, with a cutoff of 330 eV, coarse grids and a held total spin. Energies are single points at those structures, with a free spin and the program's search for lower electronic states, in r²SCAN, r²SCAN+rVV10 and PBEsol at 570 eV, and in HSE06 and DD-PBE0 at 510 eV. (The cutoffs are smooth, and the program's warnings quote their upper ends, 10% higher.) Another method may prefer another site, spin or path than r²SCAN's. DD-PBE0 is PBE0 with 1/ε∞ of exact exchange, here 0.4. A full shell with a wide gap was tested for a magnetic state only in r²SCAN. There is no spin–orbit coupling, and no thermal or zero-point term. A cell's highest filled and lowest empty Kohn–Sham levels are given where they lie at the guest, shifted for its images, which can put them outside the gap.", "cells": "The film is modelled by 5 periodic cells, with no surface, which were chosen from 8 for a low energy and a wide gap. They were quenched from the melt, with springs to keep hot anions from pairing: 5 by the learned potential NEP89, under 1 GPa, at a median of about 9 K/ps. The learned potential PET-MAD-S 1.6 then annealed each briefly and kept whichever of 210 or more local disturbances lowered it, and r²SCAN+rVV10 relaxed it to zero stress. This record uses 2 of them.", "check_against_measurements": "This film and charge haven't been checked. In the method's main check, which it missed, singly charged ions' barriers in SiO₂ and As₂Se₃ were about a quarter too low. Six looser comparisons were from 56% too low to 31% too high, and four disputed or doubtful measurements were missed by factors of 2 to 9.", "known_errors": "Cells' barriers scatter by a median 21% of their mean. A missed chain leaves a barrier too high, and a missed site too low. Searched twice as hard from another seed, 11 barriers under 2.8 eV moved by a mean of 7% (37% at worst). Higher ones are usually too high: 11 moved by a mean of 12% (39% at worst), mostly downwards. The RPA, at r²SCAN's structures, differed from 113 full shells' barriers by a mean of 4%, and VASP's r²SCAN from 14 barriers by 1%. In cells four times as large, 9 barriers at charge +1 moved by a mean of 1.4%, and 3 other saddles weren't found again. Real films have rarer and deeper traps, and other defects, than a few small cells do.", "film_alone": {"atoms_in_a_cell": {"Mg": 22, "O": 66, "Si": 22}, "density_g_per_cm3": 2.81, "r²SCAN_permittivity_at_Γ_as_a_median_of_three_cells": {"static": 7.14, "optical": 2.53}, "gap_at_Γ_eV": {"r²SCAN": 4.49, "r²SCAN+rVV10": 4.39, "PBEsol": 3.8, "HSE06": 5.57, "DD-PBE0": 7.84}}, "definitions": "A cell's barrier is the highest top on the lowest chain of hops found that takes the guest from its lowest site to a site at least 10 Å away, and counts from the lowest site. The search, in r²SCAN, pulled the guest from the low sites in many directions, ran elastic bands between some of them, converged the saddles that mattered, and relaxed to both sides of each. The other methods were run only at the first site and r²SCAN's one or two highest tops, so they can miss their own highest. It's that atom's own barrier, with no field and no other defect. The charge is the whole cell's, and the barrier has no correction for its images. The film's strain energy is that of its atoms as they stand, with the guest taken away, over the untouched film. Its lasting change compares the last site with the first, each emptied and relaxed. Two of the film's atoms count as bonded up to 0.33 Å over their covalent radii's sum, unless both are Si, Ge, B or P and they share two or more N, O or C neighbours. A bond is listed as broken or made only if their distance also changes by over 0.5 Å, and a metal's contacts with metals, Si or Ge aren't listed.", "this_charge's_mean_energy_over_the_stablest_at_mid-gap_eV": {"r²SCAN": 0.0, "HSE06": 0.0}, "mean_barrier_eV": {"r²SCAN": 3.84, "r²SCAN+rVV10": 3.84, "PBEsol": 3.53, "HSE06": 3.8, "DD-PBE0": 3.92}, "methods_spread_percent_of_r²SCAN's": 10, "methods_agree_on_the_cells'_order": true, "rates": {"about": "log₁₀ of the rate a second of such a move, from each method's mean barrier, with an assumed prefactor of 10¹³ a second, no field, and the film and the charge unchanged. An error of 0.2 eV is 1.5 powers of ten at 400 °C.", "100 °C": {"r²SCAN": -38.9, "r²SCAN+rVV10": -38.9, "PBEsol": -34.7, "HSE06": -38.3, "DD-PBE0": -39.9, "r²SCAN's_slowest_and_fastest_cells": [-51.7, -26.1]}, "400 °C": {"r²SCAN": -15.7, "r²SCAN+rVV10": -15.7, "PBEsol": -13.4, "HSE06": -15.5, "DD-PBE0": -16.3, "r²SCAN's_slowest_and_fastest_cells": [-22.9, -8.7]}}, "by_cell": {"cell 1": {"search": "6 paths that a learned potential proposed, 516 pulls and 18 bands met 142 sites and 47 converged saddles, in 17,858 force calls, of which the last 4,471 gained little or nothing.", "barrier_eV": {"r²SCAN": 2.89, "r²SCAN+rVV10": 2.87, "PBEsol": 2.6, "HSE06": 2.86, "DD-PBE0": 3.0}, "r²SCAN": {"lowest_site": {"film's_bonds_changed": {"broken": {"Mg–O": 2}, "made": {"Mg–O": 6}}, "neighbours_Å": "O 2.32, O 2.42, O 2.42, O 2.53, O 2.73, O 2.73, O 2.84", "guest's_Bader_charge_e": 2.25, "cell's_moment_μB": 0, "film's_strain_energy_eV": 4.35, "atoms_within_3.6_Å_of_the_guest_xyz": "O -1.22 -0.29 -1.95; O 1.27 -2.05 0.15; O 2.28 0.81 -0.18; O -0.90 0.52 2.30; O 1.47 -0.32 2.28; O 0.59 2.62 0.50; O -1.26 -2.06 1.49; Mg 0.80 -2.20 1.99; Si 2.19 2.31 0.50; Si 0.43 0.38 3.30; Mg -2.54 -0.76 2.25; O -1.79 2.33 -1.91; Si -2.04 0.95 -2.70"}, "highest_top": {"distance_from_the_lowest_site_Å": 9.0, "film's_bonds_changed_since_then": {"broken": {"Mg–O": 10, "Si–O": 1}, "made": {"Mg–O": 7}}, "neighbours_Å": "O 2.27, O 2.34, O 2.47, O 2.52, O 2.55, O 2.65, O 2.78, O 2.92", "guest's_Bader_charge_e": 2.21, "cell's_moment_μB": 0, "film's_strain_energy_eV": 6.34, "atoms_within_3.6_Å_of_the_guest_xyz": "O 1.37 1.77 -0.36; O 1.17 -1.87 -0.79; O 1.76 -0.27 1.72; O -1.50 -0.99 -1.76; O -0.96 1.99 -1.27; O -1.57 -1.83 1.11; O -2.77 0.22 0.07; O 0.74 -0.25 -2.81; Si 0.31 2.93 -0.82; Mg 2.67 1.33 1.09; Si -2.85 -0.81 1.37; Mg -0.96 0.96 -3.05; Si -2.96 -0.38 -1.50; Mg -1.06 -2.87 -1.37; Si 2.17 -0.83 -2.43; Si 1.49 -3.14 0.15; O 3.22 -0.01 -1.56"}, "hops": [{"top_eV": 2.67, "neighbours_at_the_top_Å": "O 2.28, O 2.41, O 2.41, O 2.58, O 2.60, O 2.63, O 2.84, O 3.26", "next_site_eV": 1.7, "neighbours_there_Å": "O 2.27, O 2.33, O 2.41, O 2.55, O 2.62, O 2.63, O 2.80", "guest_moves_Å": 5.2, "film's_largest_move_Å": 1.6, "lesser_sites_passed": 8}, {"top_eV": 2.41, "neighbours_at_the_top_Å": "O 2.23, O 2.30, O 2.34, O 2.55, O 2.79, O 3.10, O 3.29", "next_site_eV": 1.24, "neighbours_there_Å": "O 2.22, O 2.37, O 2.39, O 2.71, O 2.72, O 2.85, O 3.01", "guest_moves_Å": 0.7, "film's_largest_move_Å": 1.6, "lesser_sites_passed": 2}, {"top_eV": 2.58, "neighbours_at_the_top_Å": "O 2.33, O 2.36, O 2.44, O 2.75, O 2.76, O 2.86, O 3.10", "next_site_eV": 1.59, "neighbours_there_Å": "O 2.32, O 2.33, O 2.66, O 2.67, O 2.84, O 2.87, O 2.92, O 2.99", "guest_moves_Å": 0.2, "film's_largest_move_Å": 1.2}, {"top_eV": 2.8, "neighbours_at_the_top_Å": "O 2.23, O 2.47, O 2.48, O 2.55, O 2.63, O 2.71, O 2.72, O 2.90, O 2.97", "next_site_eV": 1.6, "neighbours_there_Å": "O 2.24, O 2.35, O 2.59, O 2.71, O 2.74, O 2.82, O 2.84, O 2.92, O 2.95, O 3.28", "guest_moves_Å": 4.7, "film's_largest_move_Å": 1.7, "lesser_sites_passed": 3}, {"top_eV": 2.89, "neighbours_at_the_top_Å": "O 2.27, O 2.34, O 2.47, O 2.52, O 2.55, O 2.65, O 2.78, O 2.92", "next_site_eV": 1.44, "neighbours_there_Å": "O 2.31, O 2.36, O 2.42, O 2.53, O 2.57, O 2.60, O 2.74, O 3.21", "guest_moves_Å": 2.2, "film's_largest_move_Å": 2.0, "lesser_sites_passed": 2}, {"top_eV": 2.16, "neighbours_at_the_top_Å": "O 2.29, O 2.37, O 2.39, O 2.41, O 2.50, O 2.67, O 3.30", "next_site_eV": 1.87, "neighbours_there_Å": "O 2.36, O 2.39, O 2.42, O 2.43, O 2.44, O 2.64, O 2.67", "guest_moves_Å": 1.3, "film's_largest_move_Å": 1.6, "lesser_sites_passed": 2}], "film's_bonds_changed_at_the_end": {"broken": {"Mg–O": 15, "Si–O": 1}, "made": {"Mg–O": 10, "Si–O": 1}}, "lasting_change_in_the_film_eV": 1.83}}, "cell 2": {"search": "6 paths that a learned potential proposed, 468 pulls and 17 bands met 215 sites and 59 converged saddles, in 22,292 force calls, of which the last 9,366 gained little or nothing.", "barrier_eV": {"r²SCAN": 4.79, "r²SCAN+rVV10": 4.82, "PBEsol": 4.46, "HSE06": 4.73, "DD-PBE0": 4.83}, "r²SCAN": {"lowest_site": {"film's_bonds_changed": {"broken": {"Mg–O": 18}, "made": {"Mg–O": 17}}, "neighbours_Å": "O 2.36, O 2.39, O 2.44, O 2.44, O 2.61, O 2.63, O 2.69, O 2.80, O 3.30", "guest's_Bader_charge_e": 2.25, "cell's_moment_μB": 0, "film's_strain_energy_eV": 3.73, "atoms_within_3.6_Å_of_the_guest_xyz": "O -1.83 -1.49 -0.08; O 1.10 -1.49 -1.51; O 0.98 1.82 1.28; O -1.48 1.86 0.56; O 2.13 -0.77 1.29; O -1.04 0.14 -2.41; O -0.62 -0.30 2.60; O 1.21 1.89 -1.68; Si -0.26 2.84 1.09; Mg 1.36 0.59 2.82; O 3.17 0.44 -0.82; Mg -2.13 -1.63 -2.05; Si 1.96 -2.71 -0.92; Si 3.39 -0.71 0.27; Mg 0.47 -1.02 -3.37"}, "highest_top": {"distance_from_the_lowest_site_Å": 3.1, "film's_bonds_changed_since_then": {"broken": {"Mg–O": 5}, "made": {"Mg–O": 7, "Si–O": 1}}, "neighbours_Å": "O 2.23, O 2.41, O 2.58, O 2.63, O 2.66, O 2.67, O 2.78, Mg 2.85", "guest's_Bader_charge_e": 2.19, "cell's_moment_μB": 0, "lowest_empty_level": {"over_the_film's_valence_edge_eV": 2.75, "share_on_the_guest": 0.47}, "film's_strain_energy_eV": 6.16, "atoms_within_3.6_Å_of_the_guest_xyz": "O 2.10 -0.64 -0.41; O -1.80 1.44 -0.69; O -0.09 1.99 1.63; O -2.45 -0.90 -0.32; O 1.16 -1.12 2.11; O 1.20 1.07 -2.13; O -2.09 0.45 1.78; Mg 2.38 0.44 1.50; Si -2.77 0.61 0.27; Si 2.47 0.19 -1.74; O 2.37 2.11 0.49; Si -1.15 1.44 2.70"}, "hops": [{"top_eV": 4.79, "neighbours_at_the_top_Å": "O 2.23, O 2.41, O 2.58, O 2.63, O 2.66, O 2.67, O 2.78, Mg 2.85", "next_site_eV": 2.53, "neighbours_there_Å": "O 2.26, O 2.35, O 2.38, O 2.53, O 2.54, O 2.86, O 2.90", "guest_moves_Å": 5.0, "film's_largest_move_Å": 2.4, "lesser_sites_passed": 3}, {"top_eV": 3.94, "neighbours_at_the_top_Å": "O 2.25, O 2.33, O 2.46, O 2.47, O 2.48, O 2.87, O 3.15", "next_site_eV": 0.91, "neighbours_there_Å": "O 2.29, O 2.36, O 2.42, O 2.50, O 2.50, O 2.93, O 3.07, O 3.20", "guest_moves_Å": 2.3, "film's_largest_move_Å": 4.0, "lesser_sites_passed": 2}, {"top_eV": 3.98, "neighbours_at_the_top_Å": "O 2.26, O 2.30, O 2.44, O 2.75, O 2.85, O 2.88, O 3.04, O 3.22", "next_site_eV": 3.79, "neighbours_there_Å": "O 2.23, O 2.35, O 2.53, O 2.57, O 2.65, O 2.69, O 2.75, O 2.90", "guest_moves_Å": 2.5, "film's_largest_move_Å": 2.1, "lesser_sites_passed": 1}, {"top_eV": 4.05, "neighbours_at_the_top_Å": "O 2.24, O 2.41, O 2.44, O 2.56, O 2.61, O 2.64, O 2.68, O 3.01", "next_site_eV": 0.72, "neighbours_there_Å": "O 2.27, O 2.37, O 2.41, O 2.49, O 2.51, O 2.63, O 2.97, O 3.25", "guest_moves_Å": 2.2, "film's_largest_move_Å": 2.8}], "film's_bonds_changed_at_the_end": {"broken": {"Mg–O": 12}, "made": {"Mg–O": 10}}, "lasting_change_in_the_film_eV": 0.16}}}, "doubts": ["Some of these results are doubtful; see the notes after them."], "notes_on_the_results": {"doubts": ["In cell 1 the guest leaves the film damaged, so a lower way probably exists, which may be a collective one."]}, "run_times": ["further relaxations at one charge, in r²SCAN at the searches' cutoff, in our DFT code, 2 runs (111 atoms): 711 to 1,151 s each on 8 vCPUs (AMD EPYC).", "a stretch of the search for hops, in r²SCAN at the searches' cutoff, in our DFT code, 5 runs (111 atoms): 3,084 to 7,403 s each on 16 vCPUs (AMD EPYC, Intel Xeon).", "searches for saddles and their ends with a learned potential, and not DFT, 4 runs (111 atoms): 486 to 662 s each on one shared H100.", "saddles from proposed paths, in r²SCAN at the searches' cutoff, in our DFT code, 2 runs (111 atoms): 2,364 to 2,405 s each on 8 vCPUs (AMD EPYC, Intel Xeon).", "single points in r²SCAN, with the search for lower states, in our DFT code, 8 runs (110 to 111 atoms): 82 to 426 s each on 8 vCPUs (AMD EPYC, AMD EPYC 9755).", "single points in r²SCAN, then r²SCAN+rVV10, then PBEsol, with the search for lower states, in our DFT code, 5 runs (111 atoms): 67 to 94 s each on 8 vCPUs (AMD EPYC, AMD EPYC 9755, Intel Xeon).", "single points in HSE06, then DD-PBE0, with the search for lower states, in our DFT code, 5 runs (111 atoms): 15 to 19 s each on one H100.", "relaxations of the film with the guest taken out, in r²SCAN at the searches' cutoff, in our DFT code, 2 runs (110 atoms): 266 to 509 s each on 4 vCPUs (AMD EPYC 9755, Intel Xeon).", "a stretch of the search for hops, in r²SCAN at the searches' cutoff, in our DFT code (111 atoms): 1,367 s on one H100."]}